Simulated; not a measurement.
{"formula": "InS", "space_group": "Pnnm", "property": "surface energy and band edges", "of": {"face": "(0 1 0)", "termination": "S, with In at 0.38 Å beneath it as cut"}, "method": {"name": "r²SCAN on a slab, with HSE06 for the band edges that are marked so", "program": "dft", "known_error": "In our tests on ten faces, ionisation energies were on average 0.4 eV off in HSE06 and 0.8 in r²SCAN, and up to 1.1 and 1.7 too low (MgO), and seven faces' affinities 0.3 and 0.4 eV off on average, and up to 0.9 and 1.2; the surface energy is untested."}, "notes": ["The cut breaks 10.7 In–S (2.53 Å) bonds per nm², for the two new faces together.", "The slab is bare and stoichiometric. A learned potential (PET-OMat) chose its cut and starting positions, from which r²SCAN relaxed it, with its middle held. A reconstruction may have been missed.", "The remaining notes are on the crystal's structure and ground state.", "The gap in r²SCAN is typically 20 to 30% too narrow, by our tests."], "caution": "The crystal's structure or ground state is in some doubt; see the notes after the results.", "values": {"surface_energy_J_per_m2": 0.61, "ionisation_energy_eV": 6.8, "electron_affinity_eV": 5.01, "ionisation_energy_hse06_eV": 7.1, "electron_affinity_hse06_eV": 4.9, "gap_at_face_eV": 1.79, "tensile_surface_stress_averaged_over_directions_N_per_m": 0.8, "outer_atoms_move_out_from_slab_middle_A": {"S": 0.51}}, "structure": {"cell": {"a": 4.706, "b": 10.657, "c": 3.964}, "sites": [["In", "4g", 0.124, 0.1194, 0], ["S", "4g", 0.0419, 0.6552, 0]], "relaxed_in": "r²SCAN", "starting_structure": "a measured one from the Crystallography Open Database", "slab": {"atoms": 24, "thickness_A": 32.0, "surface_cell": {"a": 3.96, "b": 4.71, "gamma": 90.0}}}, "ground_state": {"method": "r²SCAN", "program": "dft", "energy_above_hull_meV_per_atom": 0, "magnetic_order": "none"}, "notes_on_the_results": {"notes": ["The remaining notes are on the crystal's structure and ground state.", "Its volume ends 7% larger than in the measured structure from which it began, which is beyond the usual error."]}, "run_times": {"this_property": ["The learned potential PET-OMat, screening and relaxations of candidate slabs, 3 runs (at most 128 atoms): from 29 s (1 face) to 4.8 min (13 faces) on 16 vCPUs, summing to 6.1 min.", "r²SCAN relaxation in a fixed cell, 6 runs (cell with vacuum): from 22 s (24 atoms, 20 k-points, 3 steps) to 2.1 min (24 atoms, 10 k-points, 6 steps) on 16 vCPUs, summing to 8.6 min.", "r²SCAN single point, 10 runs: from 7 s (8 atoms, 90 k-points) to 77 s (24 atoms, 12 k-points, cell with vacuum) on 4 vCPUs, summing to 5.8 min.", "r²SCAN single point (40 atoms, 12 k-points, cell with vacuum): 21 s on 16 vCPUs (AMD EPYC).", "r²SCAN single point with band energies, 2 runs (cell with vacuum): 39 s (40 atoms, 12 k-points, bands at 21 k-points) and 83 s (24 atoms, 30 k-points, bands at 33 k-points) on 16 vCPUs (AMD EPYC).", "r²SCAN single point with band energies, 2 runs (8 atoms, bands at 1 k-point): 7 s (64 k-points) and 7 s (36 k-points) on 4 vCPUs (Intel Xeon).", "HSE06 single point with band energies (8 atoms, 64 k-points, bands at 6 k-points): 86 s on 16 vCPUs (Intel Xeon).", "HSE06 single point, 2 runs (cell with vacuum): 1.9 min (16 atoms, 12 k-points) and 10 min (24 atoms, 8 k-points) on 16 vCPUs.", "Together these used 8.6 vCPU-hours.", "These runs were for 4 cuts of its faces together."]}}